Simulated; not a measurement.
{"formula": "U6Co12Ge4C", "space_group": "Im-3m", "property": "plasma frequency and Fermi velocity", "method": {"name": "r²SCAN", "program": "The DFT code and BoltzTraP2 26.3.1", "known_error": "In our tests on 28 metals, its plasma frequencies missed the measured ones by 13% in the median and were mostly too high, most of all in the magnets Fe and FeSn, at 1.7 and 2.6 times the measured."}, "notes": ["BoltzTraP2 interpolated the bands from 413 irreducible k-points. The sums over the Fermi surface are at 300 K, without spin–orbit coupling. The plasma frequency is Drude's, unscreened. All electrons are taken to have one mean free path λ, which isn't calculated. Correlations that make electrons heavier are left out.", "In reality an actinide's 5f bands are much changed by spin–orbit coupling and by correlation, which are left out, so these figures are only a rough guide wherever those bands reach the Fermi level.", "These are the figures of the magnetic order that is given, and can change much with that order.", "The remaining notes are on the crystal's structure and ground state.", "A partly filled 5f shell has several states in r²SCAN, and a calculation can end in one that is up to 0.1 eV per atom above the lowest, with another gap and another ranking of the magnetic orders. In our tests, r²SCAN's volumes for metals with moments on uranium ran from 4% too small to 7% too large.", "DFT can miss strong correlation in the 5f bands of uranium, so the real states at the Fermi level may be quite different.", "r²SCAN can give a metal moments that are too large, or that the real one lacks, and can choose the wrong order."], "caution": "The crystal's structure or ground state is in some doubt; see the notes after the results.", "values": {"plasma_frequency_eV": 1.77, "rms_fermi_velocity_1e5_m_per_s": 1.2, "resistivity_times_mean_free_path_1e-16_ohm_m2": 22.1, "spin_polarisation_of_current_percent": 27}, "structure": {"cell": {"a": 8.717}, "sites": [["U", "12e", 0.2831, 0, 0], ["Co", "24h", 0, 0.3494, 0.3494], ["Ge", "8c", 0.25, 0.25, 0.25], ["C", "2a", 0, 0, 0]], "relaxed_in": "r²SCAN", "starting_structure": "a calculated one from the Materials Project"}, "ground_state": {"method": "r²SCAN", "program": "dft", "energy_above_hull_meV_per_atom": 0, "magnetic_order": "ferrimagnetic"}, "notes_on_the_results": {"notes": ["The mean plasma frequency is 1.41 eV for the majority spin and 1.07 eV for the minority spin, which add in squares. In these sums the two spins have 0.51 and 0.69 states per eV and atom, with root-mean-square velocities of 1.46 and 0.96 × 10⁵ m/s. With one relaxation time, the current's spin polarisation is 27%, in favour of the majority spin.", "The remaining notes are on the crystal's structure and ground state.", "The ground state's moments on uranium are the spins alone, without the orbital moments that spin–orbit coupling brings. The real moments on uranium, and their order, may be quite different, and in many such metals they vanish."]}, "run_times": {"this_property": ["r²SCAN single point with band energies, 14 runs (23 atoms, 256 k-points, spin-polarised): from 31 s (bands at 16 k-points) to 1.9 min (bands at 160 k-points) on 16 vCPUs (AMD EPYC), summing to 20 min.", "BoltzTraP2, band interpolation and Boltzmann transport, 5 runs (23 atoms, 37 bands): from 9 s (16 irreducible k-points) to 26 s (413 irreducible k-points) on 4 vCPUs (AMD EPYC), summing to 73 s.", "Together these used 5.3 vCPU-hours."]}}